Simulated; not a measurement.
{"formula": "Co5Ir", "space_group": "Amm2", "property": "orbital make-up of the electronic states", "method": {"name": "r²SCAN, with Löwdin's projections of the states", "program": "our DFT code", "known_error": "In our tests on 61 crystals, our DFT code and VASP agreed within 0.05 eV on a centre and 1 point on a share nine times in ten, but another choice of orbitals often changes a share by 10 to 60% of itself, and typically moves a centre by 0.1 eV, or by 0.3 for an early metal's d and 0.7 for a metal's p."}, "notes": ["Our DFT code projects the states on free atoms' orbitals, made orthogonal by Löwdin's method, and our own script averages over energy, so counts and shares are approximate.", "A shell's centre is the mean energy of the middle 80% of its filled states, over all its element's atoms, and its marks are the means around their 10% and 90% points. Its count includes its share of the bonds, so a formally empty shell has one too.", "Energies are from the Fermi level, and states are counted down to −12 eV. A shell may have gaps between its marks, so its centre is a mean and needn't be a level. Weight in a distant band can pull a mark far out, and the centre too.", "Densities of states are of both spins, and are converged to about 5%, except beside narrow peaks and in dips. Those at the Fermi level are averaged over about 0.1 eV, so beside a steep edge they take in its tail.", "The rest of the states lies in shells that aren't named, such as most elements' outer s, or in no orbital, as between the atoms. Most metals' empty p shells aren't projected on, so their neighbours' counts and shares take in part of that weight.", "These states are calculated without spin–orbit coupling, which would split Ir 5d.", "The remaining notes are on the crystal's structure and ground state.", "r²SCAN puts the magnetic metals Cr, Fe and Co too low in energy beside many of their compounds, so one that has been made can seem unstable, most of all where that element is among its competing phases.", "r²SCAN can give a metal moments that are too large, or that the real one lacks, and can choose the wrong order."], "caution": "The crystal's structure or ground state is in some doubt; see the notes after the results.", "values": {"filled_shells": {"Co 3d": {"electrons_per_atom": 7.7, "centre_eV": -2.7, "lower_mark_eV": -4.9, "upper_mark_eV": -0.8}, "Ir 5d": {"electrons_per_atom": 8.0, "centre_eV": -3.7, "lower_mark_eV": -6.1, "upper_mark_eV": -0.8}}, "states_at_the_fermi_level_per_eV_per_atom": 0.8, "mean_states_per_eV_per_atom_in_ranges_from_the_fermi_level": {"−1.5 to 0 eV": 1.32, "−0.3 to 0 eV": 0.83, "0 to 0.3 eV": 0.81, "0 to 1.5 eV": 1.08}, "shares_at_the_fermi_level_percent": {"Co 3d": 75, "Ir 5d": 15, "the rest": 10}, "states_at_the_fermi_level_per_eV_per_atom_of_its_element": {"Co 3d": 0.72, "Ir 5d": 0.7}}, "structure": {"cell": {"a": 4.085, "b": 2.585, "c": 12.999}, "sites": [["Co", "2a", 0, 0, 0], ["Co", "2a", 0, 0, 0.3243], ["Co", "2a", 0, 0, 0.6624], ["Co", "2b", 0.5, 0, 0.2073], ["Co", "2b", 0.5, 0, 0.5503], ["Ir", "2b", 0.5, 0, 0.8796]], "relaxed_in": "r²SCAN", "starting_structure": "a calculated one from the Alexandria database"}, "ground_state": {"method": "r²SCAN", "program": "our DFT code", "energy_above_hull_meV_per_atom": 37, "magnetic_order": "ferromagnetic"}, "notes_on_the_results": {"notes": ["Within 1.5 eV of the Fermi level the density of states, per eV and atom and averaged over about 0.1 eV, is highest (1.74) at +1.30 eV. Within 1.5 eV of the Fermi level it is lowest (0.80) at +0.40 eV.", "The remaining notes are on the crystal's structure and ground state.", "Another structure of this formula, one from Alexandria in space group P-62m, lies 19 meV per atom below the crystal."]}, "run_times": {"this_property": ["Our DFT code, r²SCAN single point with density of states (6 atoms, 1,764 k-points, 10,816-point k-mesh for the density of states, spin-polarised): 2.4 min on 16 vCPUs (AMD EPYC)."]}}